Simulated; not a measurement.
{"material": "amorphous Sb₂₄Ge₁₆Se₆₀", "family": "selector and phase-change alloys", "design": {"base": "Se", "second": "Ge", "second_percent": 16, "third": "Sb", "third_percent": 24, "fourth": null, "fourth_percent": 0}, "nominal_atomic_percent": {"Ge": 16.0, "Sb": 24.0, "Se": 60.0}, "method": "One cell of this glass, which learned potentials quenched from the melt and DFT then relaxed. One cell's values scatter about the glass's. The melts were cooled under a load, which was chosen to bring six trial glasses near their measured densities. So fast a quench leaves more disorder than a real glass has, and the composition may really crystallise or unmix. VASP then calculated the cells in r²SCAN+rVV10 at one k-point, without spin. A cell counts as relaxed if no force is over 0.15 eV/Å. A learned potential proposes how the ions follow a strain or a field, and directions in which it slides are pinned. That can leave one cell's modulus a fifth too high. The moduli are Voigt's averages, an upper bound. Neighbours are counted within 0.4 Å of the sum of their covalent radii but not across four-membered rings, and their means are over the atoms. The mean bond length averages each kind of bond's median. The formation energy is from the elements' crystals and molecules, whose runs had their own cutoff and k-meshes, with no correction. The electrons' responses are plain r²SCAN's. The spectrum is of independent electrons on a finer mesh, with the empty bands raised by HSE06's shift. Tauc's line is fitted where α is 100,000 to 400,000 per cm. The index is at 1550 nm, from that spectrum alone. The index leaves out the defects' absorption, below the Tauc gap or under 0.25 eV in r²SCAN. A nearly gapless cell's index can be a fifth from the others'.", "check_against_measurements": {"summary": "Against measurements on chalcogenide films and glasses, this method's mean error, and its root-mean-square error in a change, were: density 3% low and 4% (32 cases, and 1 with no value); Young's modulus 14% low and 20% (32 cases); index 7% high and 11% (18 cases); dielectric constant κ 4% high and 24% (8 cases, and 2 with no value); Tauc gap 22% low and 29% (27 cases). Over amorphous materials of all sorts, they were 1% high and 2% for 50 bond lengths, and 1% high and 13% for 53 coordination numbers. Between like materials the Tauc gap did no better than predicting no change. There were too few cases to judge dielectric constant κ. No formation energy or thermal conductivity was compared.", "properties": {"density": {"bar": "met", "least_change_taken_as_resolved": "10%"}, "Young's modulus": {"bar": "missed, with an error in a change of 20%, against a bar of 13% and 44% for predicting no change", "least_change_taken_as_resolved": "22%"}, "refractive index": {"bar": "missed, with an error in a change of 11%, against a bar of 3.5% and 22% for predicting no change", "least_change_taken_as_resolved": "13%"}, "mean bond length": {"bar": "missed, with an error in a change of 2.7% among films, against a bar of 2% and 22% for predicting no change", "least_change_taken_as_resolved": "4%"}, "mean coordination number": {"bar": "missed, with an error in a change of 13% (15% among films), against a bar of 10% and 69% for predicting no change", "least_change_taken_as_resolved": "17%"}}, "failed": {"Tauc gap, between like materials": "an error in a change of 29%, against a bar of 9% and 24% for predicting no change"}}, "atoms_in_the_cell": {"Ge": 16, "Sb": 24, "Se": 60}, "density_g_per_cm3": 4.659, "youngs_modulus_gpa": 13.613, "mean_coordination": 2.58, "mean_bond_length_angstrom": 2.521, "formation_energy_ev_per_atom": -0.177, "bulk_modulus_gpa": 11.326, "shear_modulus_gpa": 5.237, "failures": [], "structure_from_the_learned_potential": {"cubic_cell_side_angstrom": 14.483, "positions_angstrom": {"Ge": [[7.61, 8.561, 0.53], [7.412, 5.326, 10.711], [6.679, 2.39, 8.772], [11.305, 1.317, 14.238], [10.347, 12.472, 7.378], [1.062, 0.036, 9.604], [5.286, 7.255, 8.751], [0.149, 7.19, 11.48], [5.546, 8.0, 12.347], [8.814, 5.136, 1.632], [3.486, 14.381, 14.02], [2.407, 9.835, 3.437], [3.241, 0.115, 4.352], [14.225, 2.913, 5.074], [4.549, 14.076, 8.494], [7.046, 12.908, 5.788]], "Sb": [[3.12, 7.541, 6.358], [0.556, 7.965, 8.141], [12.504, 10.043, 10.733], [6.693, 12.033, 13.102], [10.686, 7.543, 3.889], [11.962, 5.3, 7.313], [13.617, 13.324, 0.478], [11.793, 9.791, 5.887], [14.046, 3.053, 9.014], [2.592, 4.537, 4.534], [9.853, 2.46, 9.302], [5.259, 11.697, 3.161], [3.268, 11.954, 11.068], [14.185, 2.384, 12.826], [10.777, 5.963, 14.378], [10.465, 11.008, 0.312], [11.845, 13.218, 4.127], [9.66, 10.747, 10.422], [3.03, 5.56, 13.618], [5.814, 2.762, 13.506], [13.734, 9.79, 2.292], [1.394, 1.872, 1.956], [8.321, 1.781, 1.92], [5.018, 7.059, 1.538]], "Se": [[9.694, 12.238, 12.637], [9.554, 4.421, 11.03], [12.057, 3.004, 5.954], [0.285, 4.457, 3.311], [0.47, 5.851, 13.447], [3.661, 2.502, 3.204], [9.751, 3.548, 3.171], [11.119, 13.907, 1.266], [7.138, 10.82, 4.695], [12.325, 7.648, 11.819], [8.25, 7.244, 2.833], [4.703, 14.183, 10.862], [0.815, 5.851, 9.604], [12.549, 0.235, 12.501], [14.096, 12.29, 3.075], [10.658, 11.003, 3.642], [4.663, 9.209, 7.589], [12.395, 8.71, 8.48], [12.65, 12.272, 6.571], [4.582, 8.704, 3.501], [4.418, 5.54, 7.357], [13.1, 10.998, 13.962], [8.317, 3.426, 7.434], [12.743, 3.005, 0.535], [1.621, 10.107, 1.222], [9.503, 10.26, 7.16], [3.183, 11.605, 4.84], [9.153, 14.078, 6.062], [9.81, 8.503, 13.858], [2.595, 13.932, 1.917], [0.528, 8.88, 4.505], [7.507, 11.08, 0.962], [7.936, 0.844, 10.034], [3.937, 11.874, 13.629], [0.944, 13.065, 11.499], [6.624, 3.819, 1.508], [12.711, 3.697, 11.217], [9.898, 6.164, 5.9], [6.657, 9.919, 11.504], [0.032, 0.832, 3.969], [2.706, 5.918, 1.723], [13.856, 6.505, 6.1], [5.868, 0.404, 0.11], [5.558, 3.911, 10.223], [1.611, 3.104, 6.525], [9.133, 2.121, 13.903], [2.351, 13.36, 7.93], [3.225, 2.915, 13.652], [5.893, 14.218, 4.088], [10.75, 12.991, 9.611], [6.114, 12.391, 7.909], [12.154, 6.327, 2.019], [4.037, 7.094, 10.765], [4.102, 8.609, 14.133], [7.0, 6.167, 12.944], [13.446, 0.49, 8.657], [1.78, 2.227, 10.212], [1.131, 9.212, 10.892], [4.928, 1.622, 7.37], [7.608, 7.111, 9.153]]}}, "structure_relaxed_by_dft": {"cubic_cell_side_angstrom": 14.65, "positions_angstrom": {"Ge": [[8.023, 8.103, 0.874], [7.836, 5.361, 10.976], [7.063, 2.448, 9.005], [10.896, 0.99, 13.677], [10.593, 12.665, 7.034], [1.464, 14.567, 9.213], [5.441, 7.131, 9.08], [14.311, 7.543, 12.125], [5.843, 8.061, 12.564], [8.455, 4.699, 2.131], [3.0, 0.278, 13.663], [3.011, 9.95, 3.463], [2.119, 0.627, 3.929], [14.459, 3.285, 5.187], [4.96, 14.121, 8.468], [7.344, 13.415, 5.673]], "Sb": [[2.967, 7.497, 7.028], [0.756, 8.282, 8.893], [12.469, 10.355, 10.958], [6.966, 11.628, 13.472], [10.745, 7.475, 3.434], [12.423, 5.776, 7.814], [13.631, 13.104, 0.238], [11.825, 9.302, 6.543], [0.125, 3.016, 9.086], [2.779, 4.748, 4.477], [10.25, 2.607, 9.353], [5.587, 12.816, 2.863], [3.357, 11.973, 11.24], [14.29, 1.317, 12.627], [10.529, 5.19, 0.473], [11.225, 11.431, 0.347], [12.146, 13.177, 3.696], [9.71, 11.162, 10.416], [2.232, 5.859, 13.876], [5.737, 3.225, 14.144], [14.391, 9.828, 2.589], [0.893, 2.668, 1.4], [8.082, 1.263, 1.579], [5.095, 7.144, 1.522]], "Se": [[9.089, 12.735, 12.415], [10.024, 4.515, 11.193], [12.447, 3.46, 6.41], [0.305, 5.108, 3.736], [14.386, 6.382, 14.192], [3.263, 2.707, 2.906], [9.537, 2.812, 3.125], [10.095, 14.357, 0.996], [7.554, 11.672, 4.1], [12.008, 8.118, 12.197], [8.221, 6.724, 3.505], [4.929, 14.064, 10.833], [0.234, 6.122, 10.258], [12.445, 13.977, 12.486], [14.559, 12.423, 3.011], [11.133, 10.906, 2.919], [4.947, 9.042, 7.802], [11.699, 8.642, 9.046], [12.784, 12.54, 6.153], [5.008, 8.652, 3.617], [4.231, 5.406, 7.99], [13.656, 10.577, 14.29], [8.575, 3.623, 7.625], [13.0, 2.166, 0.099], [1.998, 10.088, 1.331], [9.514, 10.593, 6.611], [3.622, 12.044, 4.389], [9.47, 14.488, 5.97], [10.48, 7.83, 0.595], [1.744, 0.17, 1.314], [1.205, 9.225, 4.791], [8.066, 10.542, 0.97], [8.436, 0.886, 10.107], [3.382, 12.436, 13.748], [0.948, 12.952, 10.854], [6.157, 3.967, 2.065], [13.174, 3.132, 11.189], [10.54, 6.985, 6.269], [6.944, 9.876, 11.522], [14.267, 1.347, 3.833], [2.632, 6.316, 1.766], [14.372, 6.911, 6.677], [5.313, 0.698, 14.406], [6.024, 3.843, 10.662], [1.868, 3.069, 6.359], [8.28, 2.667, 13.978], [2.853, 13.551, 7.55], [2.117, 3.271, 13.698], [5.882, 0.222, 4.496], [11.14, 13.06, 9.313], [6.604, 12.56, 7.779], [11.859, 5.264, 2.727], [4.259, 7.09, 11.14], [4.566, 8.96, 14.325], [7.454, 6.346, 13.186], [14.133, 0.656, 8.158], [2.229, 1.916, 10.232], [1.15, 9.26, 11.694], [5.306, 1.667, 7.638], [7.797, 7.037, 9.299]]}}, "run_times": ["melt and quench on a learned NEP in LAMMPS, and an anneal on PET-MAD-S 1.6, 6 runs (100 atoms): 738 to 1,038 s each on 4 vCPUs (AMD EPYC, Intel Xeon).", "r²SCAN+rVV10 relaxation in VASP, 6 runs (100 atoms): 638 to 4,307 s each on 16 vCPUs (AMD EPYC, Intel Xeon).", "r²SCAN response to a field in VASP, 4 runs (100 atoms): 2,073 to 2,987 s each on 16 vCPUs (AMD EPYC, Intel Xeon).", "r²SCAN+rVV10 force constants in VASP, 4 runs (100 atoms): 579 to 727 s each on 16 vCPUs (AMD EPYC).", "r²SCAN+rVV10 elastic constants in VASP, 6 runs (100 atoms): 868 to 1,397 s each on 16 vCPUs (AMD EPYC).", "HSE06 levels in VASP, 4 runs (100 atoms): 180 to 241 s each on 16 vCPUs (AMD EPYC).", "r²SCAN optical spectrum in VASP, 4 runs (100 atoms): 613 to 719 s each on 16 vCPUs (AMD EPYC)."]}